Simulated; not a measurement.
{"formula": "PrZn2", "space_group": "Imma", "property": "phonon spectrum", "method": {"name": "harmonic phonons by finite displacements in r²SCAN", "program": "Our DFT code for the forces and phonopy 4.13 for the interpolation, with our own scripts for the force constants and sums", "known_error": "In our tests on crystals that r²SCAN makes metals without moments, the entropy at 298 K was typically 2% from the measured one and at worst 13% too low (13 crystals), the highest optical frequency at Γ, without any longitudinal shift, typically 4% and at worst 14% (14), and the zone's boundary wasn't tested."}, "notes": ["The force constants are from frozen waves at 10 distinct wavevectors, on a superlattice that is at least 14 Å across.", "The electrons are smeared by 0.15 eV, which weakens any anomaly that comes from the Fermi surface.", "The sums over the modes are given whether or not the crystal survives to each temperature, and leave out anharmonicity, thermal expansion and the electrons' part.", "The sums also lack the part of the 4f electrons that are held in the core.", "The k-points can move a metal's low modes far: in our tests a denser mesh raised one by half in one metal, and made a large imaginary one real in another.", "An instability that the Fermi surface causes between the calculated wavevectors could be missed, as could a weak one to a uniform strain.", "The Debye temperature is that of a Debye spectrum with the same mean frequency, and can lie far from the usual one, which rests on the sound waves.", "The dispersion's lines are in the reciprocal axes of the conventional cell, and run from Γ up to the wave that doubles the primitive cell. A point with * is interpolated, which is least sure for the lowest branches, and can make a real mode imaginary.", "Wavevectors q are in the reciprocal axes of the conventional cell.", "Our tests of these vibrations against measurement had no crystal with a partly filled 4f shell in the core.", "The remaining notes are on the crystal's structure and ground state.", "Pr is calculated as trivalent, with its 4f electrons held in the core, so their moment and levels are left out. Its PAW file is pslibrary's, regenerated with an added f projector that was set by agreement with VASP."], "caution": "The crystal's structure or ground state is in some doubt; see the notes after the results.", "structure": {"cell": {"a": 4.597, "b": 7.521, "c": 7.465}, "sites": [["Pr", "4e", 0, 0.25, 0.0399], ["Zn", "8h", 0, 0.058, 0.6646]], "relaxed_in": "r²SCAN", "starting_structure": "a calculated one from the Materials Project"}, "values": {"has_imaginary_modes": false, "highest_frequency_cm-1": 182, "optical_frequencies_at_gamma_cm-1": [59, 79, 86, 96, 108, 113, 118, 126, 135, 138, 143, 163, 174, 175, 177], "frequencies_at_zone_boundary_cm-1": {"q = (0, 1/2, 1/2)": [44, 51, 56, 72, 79, 91, 97, 104, 107, 111, 116, 129, 131, 140, 166, 169, 175, 177], "q = (0, 0, 1)": [45, 65, 69, 79, 87, 90, 90, 96, 100, 105, 115, 116, 123, 142, 155, 170, 173, 178], "q = (1/2, 0, 1/2)": [63, 63, 64, 71, 78, 86, 94, 103, 111, 112, 117, 133, 138, 141, 154, 160, 172, 179], "q = (1/2, 1/2, 0)": [65, 65, 69, 69, 84, 84, 96, 96, 116, 116, 127, 127, 135, 135, 158, 158, 178, 178]}, "dispersion_cm-1": {"(ζ, 0, 0)": {"ζ = 0": [0, 0, 0, 59, 79, 86, 96, 108, 113, 118, 126, 135, 138, 143, 163, 174, 175, 177], "ζ = 1/4*": [33, 38, 58, 70, 85, 85, 92, 107, 112, 122, 128, 135, 138, 140, 147, 172, 176, 182], "ζ = 1/2*": [52, 55, 61, 73, 86, 92, 95, 102, 109, 117, 122, 130, 133, 136, 152, 162, 177, 178], "ζ = 3/4*": [57, 57, 64, 69, 83, 88, 90, 104, 107, 108, 116, 121, 122, 150, 156, 168, 171, 176], "ζ = 1": [45, 65, 69, 79, 87, 90, 90, 96, 100, 105, 115, 116, 123, 142, 155, 170, 173, 178]}, "(0, ζ, 0)": {"ζ = 0": [0, 0, 0, 59, 79, 86, 96, 108, 113, 118, 126, 135, 138, 143, 163, 174, 175, 177], "ζ = 1/4*": [18, 18, 41, 65, 79, 90, 94, 106, 112, 115, 126, 133, 138, 143, 162, 174, 174, 178], "ζ = 1/2*": [36, 38, 70, 75, 80, 90, 93, 102, 108, 109, 125, 125, 134, 143, 160, 173, 173, 178], "ζ = 3/4*": [47, 56, 68, 78, 87, 91, 94, 98, 103, 104, 113, 123, 126, 142, 157, 171, 173, 178], "ζ = 1": [45, 65, 69, 79, 87, 90, 90, 96, 100, 105, 115, 116, 123, 142, 155, 170, 173, 178]}, "(0, 0, ζ)": {"ζ = 0": [0, 0, 0, 59, 79, 86, 96, 108, 113, 118, 126, 135, 138, 143, 163, 174, 175, 177], "ζ = 1/4*": [22, 25, 34, 56, 81, 90, 92, 107, 107, 119, 128, 132, 138, 142, 163, 173, 175, 177], "ζ = 1/2*": [42, 47, 50, 73, 83, 86, 94, 96, 103, 115, 127, 129, 130, 137, 166, 170, 174, 177], "ζ = 3/4*": [51, 59, 64, 81, 82, 84, 94, 98, 99, 106, 121, 125, 126, 130, 164, 169, 173, 177], "ζ = 1": [45, 65, 69, 79, 87, 90, 90, 96, 100, 105, 115, 116, 123, 142, 155, 170, 173, 178]}}, "density_of_states": {"bin_width_cm-1": 10, "percent_of_modes": [0, 0, 0, 1, 3, 7, 6, 7, 9, 7, 8, 10, 8, 9, 3, 4, 5, 12, 0]}, "mean_frequency_cm-1": 113, "mean_frequency_by_element_cm-1": {"Pr": 88, "Zn": 125}, "debye_temperature_of_the_mean_frequency_K": 216, "widest_gap_cm-1": 0, "zero_point_energy_meV_per_atom": 20.9, "vibrational_free_energy_meV_per_atom": {"50 K": 20, "100 K": 14, "200 K": -13, "298 K": -52, "600 K": -214, "1000 K": -490}, "vibrational_entropy_J_per_K_mol_atoms": {"50 K": 6.4, "100 K": 17.6, "200 K": 32.8, "298 K": 42.4, "600 K": 59.6, "1000 K": 72.3}, "isochoric_heat_capacity_J_per_K_mol_atoms": {"50 K": 11.8, "100 K": 19.9, "200 K": 23.5, "298 K": 24.3, "600 K": 24.8, "1000 K": 24.9}, "isochoric_specific_heat_at_298_K_J_per_g_K": 0.268, "mean_on_site_force_constant_N_per_m": {"Pr": 74, "Zn": 65}, "rms_displacement_along_one_axis_at_298_K_Å": {"Pr": 0.104, "Zn": 0.108}, "rms_displacement_along_one_axis_at_0_K_Å": {"Pr": 0.04, "Zn": 0.049}, "rms_displacement_by_axis_at_298_K_Å": {"Pr": {"a": 0.101, "b": 0.102, "c": 0.11}, "Zn": {"a": 0.101, "b": 0.12, "c": 0.104}}}, "ground_state": {"method": "r²SCAN", "program": "our DFT code", "energy_above_hull_meV_per_atom": 0, "magnetic_order_without_4f_moments": "none"}, "notes_on_the_results": {"notes": ["The zone's boundary is listed only where a wave doubles the cell. The softest mode there has 50% of its kinetic energy on Pr and 50% on Zn. Zn moves furthest.", "The spectrum has no gap wider than 6 cm⁻¹.", "The remaining notes are on the crystal's structure and ground state.", "Only estimates put some other structures of this formula higher, so one may still be lower. They rest partly on a stored DFT result in VASP's r²SCAN, shifted by a fit to the scale of our DFT code's r²SCAN, and partly on a structure that a learned potential relaxed, and DFT didn't."]}, "run_times": {"this_property": ["Our DFT code, r²SCAN single point (6 atoms, 768 k-points): 15 s on 4 vCPUs (Intel Xeon).", "Our DFT code, r²SCAN single point, 50 runs: from 14 s (6 atoms, 768 k-points) to 4.5 min (36 atoms, 128 k-points) on 16 vCPUs, summing to 83 min.", "phonopy, phonon spectrum and thermal properties from given force constants (6 atoms): 2 s on 4 vCPUs (Intel Xeon).", "phonopy, phonon density of states from given force constants (6 atoms): 2 s on 4 vCPUs (Intel Xeon).", "phonopy, phonon dispersion from given force constants (6 atoms): 1 s on 4 vCPUs (Intel Xeon).", "Together these used 22 vCPU-hours."]}}